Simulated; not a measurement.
{"formula": "K2TlTiBr6", "space_group": "P-1", "property": "relaxed structure and formation energy", "method": {"name": "r²SCAN+U+rVV10 (U = 1.4 eV on Ti)", "program": "our DFT code", "known_error": "On oxides and halides with a U in our tests, it missed measured formation enthalpies by 0.03 eV per atom and volumes by 2% on average. Its competing phases and elements may have used any of our builds. Put on one zero, their energies agreed within 0.13 meV per atom in nine of ten, but about one magnetic run in fifty ended in another state."}, "notes": ["A learned potential took the relaxation's first steps, and DFT finished it. No distortion of lower symmetry was looked for, except any that an order of spins or orbitals brings, so the crystal may be unstable against one.", "The values with spin–orbit coupling rest on a further run, with no atom moved and the spins started along c. All the others leave it out. In our tests on six compounds, our DFT code and VASP differed by 0.01 eV per atom on average in the coupling's effect on the formation energy.", "The hull is built from a list of measured and predicted phases of these elements, in the same method. Most of those were relaxed by a learned potential and then loosely by DFT, which in a few left the potential's cell as it was.", "The energies of the metals with a U, and of O₂, F₂ and Cl₂, each have a shift that is fitted to measured formation enthalpies.", "A label such as Br1 counts that element's sites, in the structure's order.", "The formation energy is relative to bcc K, hcp Tl, Ti's fitted energy and solid Br₂.", "Our list of phases has no other structure of this formula, so none was compared.", "In our tests on five chlorides and bromides, the gap in r²SCAN with a U was up to 1.5 eV too narrow.", "r²SCAN+U+rVV10 can choose the wrong magnetic order, or give one to a crystal that really has none.", "A U can give moments to a compound with one d electron that really has none, as it does the metal SrVO₃, and VO₂, whose ions really pair.", "With a U, an order of the d orbitals can distort a crystal far more than it really does."], "caution": "Some of these results are doubtful; see the notes after them.", "structure": {"cell": {"a": 7.445, "b": 7.66, "c": 7.671, "alpha": 64.61, "beta": 64.69, "gamma": 64.33}, "sites": [["K", "2i", 0.2675, 0.2749, 0.2605], ["Tl", "1a", 0, 0, 0], ["Ti", "1h", 0.5, 0.5, 0.5], ["Br", "2i", 0.1726, 0.6928, 0.376], ["Br", "2i", 0.2899, 0.6234, 0.8228], ["Br", "2i", 0.3839, 0.1752, 0.6933]], "relaxed_in": "r²SCAN+U+rVV10 (U = 1.4 eV on Ti)", "before_relaxation": {"source": "a calculated one from the Alexandria database", "space_group": "R3", "cell": {"a": 7.949, "c": 20.127}, "sites": [["K", "3a", 0, 0, 0], ["K", "3a", 0, 0, 0.4889], ["Tl", "3a", 0, 0, 0.21], ["Ti", "3a", 0, 0, 0.7016], ["Br", "9b", 0.0415, 0.4211, 0.4401], ["Br", "9b", 0.0882, 0.7028, 0.2901]]}}, "values": {"formation_energy_eV_per_atom": -1.535, "energy_above_hull_meV_per_atom": 29, "band_gap_eV": 1.61, "gap_is_direct": false, "least_direct_gap_eV": 1.69, "density_g_per_cm3": 3.95, "volume_Å3_per_atom": 34.02, "magnetic_order": "ferromagnetic", "kind_of_order_is_decided_in_this_method": false, "net_moment_μB_per_formula_unit": 1.0, "formation_energy_with_spin_orbit_eV_per_atom": -1.516, "band_gap_with_spin_orbit_eV": 1.58, "dimensions_of_bonding": 3, "is_polar": false, "nearest_neighbours_Å": {"Ti–Br": 2.59, "Tl–Br": 3.2, "K–Br": 3.26}, "neighbours": {"K": "6 Br at 3.26 to 3.47 Å [1 more Br at 4.16 Å]", "Tl": "6 Br (2 at 3.20, 2 at 3.21 and 2 at 3.22 Å) [TlBr₆ octahedron, angles 78 to 102°]", "Ti": "6 Br (2 at 2.59, 2 at 2.60 and 2 at 2.62 Å) [TiBr₆ octahedron]", "Br1": "1 Ti at 2.59 Å, 1 Tl at 3.20 Å and 2 K at 3.26 and 3.39 Å", "Br2": "1 Ti at 2.62 Å, 1 Tl at 3.21 Å and 2 K at 3.26 and 3.45 Å", "Br3": "1 Ti at 2.60 Å, 1 Tl at 3.22 Å and 2 K at 3.28 and 3.47 Å"}, "lowest_mixture_of_other_formulas": [{"formula": "K3Ti2Br9", "space_group": "P2_1", "share_of_atoms": 0.7, "formation_energy_eV_per_atom": -1.679, "structure_is_by_analogy": true}, {"formula": "TlBr", "space_group": "Pm-3m", "share_of_atoms": 0.2, "formation_energy_eV_per_atom": -0.954, "structure_is_from": "the Materials Project"}, {"formula": "KBr", "space_group": "Fm-3m", "share_of_atoms": 0.1, "formation_energy_eV_per_atom": -1.979, "structure_is_from": "the Materials Project"}], "energy_above_that_mixture_meV_per_atom": 29}, "notes_on_the_results": {"notes": ["Another state ties with parallel spins, which are shown by convention.", "The crystal's relaxation moved far from the starting structure.", "The crystal's relaxation began in space group R3 with 10 atoms in the primitive cell, and didn't keep that symmetry.", "Through its 6 Br, Tl shares corners with 6 Ti. Through its 6 Br, Ti shares corners with 6 Tl. That count leaves out K.", "The magnetic order is undecided, since the lowest states are too close to rank with confidence. The spins lie 7.4 Å or more apart and hardly couple, so they would be paramagnetic at all but the lowest temperatures.", "The gap depends on the order: in r²SCAN+U+rVV10 and on the same k-points, another state, with opposed spins and no net moment, has a gap that is 0.16 eV wider.", "Occupations of the d shells' natural orbitals, out of 1 for each spin, with U = 1.4 eV on Ti: Ti, majority 0.99, 0.29, 0.26, 0.10 × 2 and minority 0.24, 0.23, 0.09, 0.08, 0.06.", "The electrons with a U may settle in several states, and this is the lowest that a search found in this cell. The orbitals with a U have less symmetry than the starting structure, and the atoms were free to follow.", "The band gap is indirect, from the zone-boundary point k = (0, 0.5, 0.5) to the zone-boundary point k = (0, 0, 0.5). Both edges of the gap belong to the majority spin. The least direct gap within one spin lies at the zone-boundary point k = (0, 0, 0.5). Here k is in the reciprocal axes of the conventional cell."]}, "run_times": {"relaxation_and_ground_state": ["The learned potential PET-MAD, first guess at the structure, which DFT may not use (10 atoms): 9 s on 4 vCPUs (AMD EPYC).", "Our DFT code, r²SCAN+U+rVV10 single point, 8 runs (10 atoms, 3×3×3 k-mesh): from 15 s (spin-polarised) to 57 s (spin-polarised, light settings) on 4 vCPUs (Intel Xeon), summing to 4.7 min.", "Our DFT code, r²SCAN+U+rVV10 single point, 20 runs (spin-polarised, light settings): from 4 s (10 atoms, 36 k-points) to 63 s (10 atoms, 108 k-points) on 16 vCPUs, summing to 7.8 min.", "Our DFT code, r²SCAN+U+rVV10 search for the lowest filling of the orbitals, 3 runs (10 atoms, spin-polarised, light settings): from 26 s (8 k-points) to 7.2 min (2×2×2 k-mesh) on 4 vCPUs (Intel Xeon), summing to 12 min.", "Our DFT code, r²SCAN+U+rVV10 relaxation, 7 runs (spin-polarised): from 6 s (10 atoms, 3×3×3 k-mesh, 2 steps) to 56 s (20 atoms, 72 k-points, 2 steps) on 16 vCPUs, summing to 3.2 min.", "Our DFT code, r²SCAN+U+rVV10 single point with band energies, 4 runs (10 atoms, spin-polarised): from 13 s (3×3×3 k-mesh, bands at 17 k-points) to 42 s (144 k-points, bands at 126 k-points) on 16 vCPUs (Intel Xeon), summing to 2.0 min.", "Our DFT code, r²SCAN+U+rVV10+SOC single point with band energies (10 atoms, 3×3×3 k-mesh, bands at 17 k-points): 11 s on 16 vCPUs (AMD EPYC).", "Together these used 4.6 vCPU-hours."]}}